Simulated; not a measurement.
{"formula": "Pd5Pt2Cu4", "space_group": "C2/m", "property": "optical response and colour of a metal", "method": {"name": "r²SCAN", "program": "dft", "known_error": "In our tests on 21 metals, its reflectance near 633 nm missed the measured one by 4 percentage points in the median, but by 19 to 28 in copper, TiN and AuAl₂, and in an earlier test by 38 in VN."}, "notes": ["The spectrum is that of independent particles, without local fields or spin–orbit coupling. The free electrons' damping isn't calculated, but taken as 0.1 eV. The transitions between bands are smeared by 0.1 eV, and their lifetimes, which would smooth peaks and dips, are left out.", "A reflectance is a flat surface's at normal incidence, and the colour is that of its mirror reflection in daylight. They and ε are means over polarisations. The film is free-standing and has that mean ε, and the sunlight is AM1.5G. The sphere is far smaller than the wavelength, and a value for a range is a mean over photon energy.", "r²SCAN puts the filled d bands of Cu too high, so any transitions from them begin too low, in a true metal by some tenths of an eV.", "The lowest plasmon is taken as the first energy at which ε₁ rises through zero with an ε₂ under 2, or under 5 if that zero is sharp. The strongest peak of energy loss can lie far higher. Over 8 eV ε₁ often grazes zero, so the plasmon can be many eV wide, and another zero could have counted. Its energy hasn't been tested against measurement."], "values": {"unscreened_plasma_energy_of_free_electrons_eV": 3.6, "least_unscreened_plasma_energy_over_polarisations_eV": 2.98, "polarisation_of_plasmon_and_onset": "in the direction in which the crystal conducts best", "lowest_plasmon_eV": 23.53, "interband_onset_eV": null, "reflectance_percent": {"450 nm": 59, "550 nm": 64, "633 nm": 68, "650 nm": 69}, "permittivity_at_633_nm": {"ε1": -13, "ε2": 20}, "interband_ε2": {"0.5 eV": 117, "0.75 eV": 83, "1 eV": 59, "1.25 eV": 41, "1.5 eV": 30, "2 eV": 19, "3 eV": 11, "5 eV": 5.3}, "plasmonic_quality_−ε1/ε2_at_633_nm": 0.66, "colour_CIELAB": {"L*": 84, "a*": 1, "b*": 5, "C*": 5}, "sunlight_absorbed_by_an_opaque_piece_percent": 30, "daylight_through_a_10_nm_film_percent": 24, "width_of_hyperbolic_range_eV": 0.0, "absorption_of_a_small_sphere_in_water_um2_per_um3": {"400 to 700 nm": 17, "700 to 1350 nm": 3.3}, "mean_interband_ε2_from_800_to_2500_nm": 62}, "structure": {"cell": {"a": 8.55, "b": 3.85, "c": 9.556, "beta": 104.3}, "sites": [["Pd", "2a", 0, 0, 0], ["Pd", "4i", 0.2751, 0, 0.9061], ["Pd", "4i", 0.3604, 0, 0.5509], ["Pt", "4i", 0.0835, 0, 0.6425], ["Cu", "4i", 0.1879, 0, 0.2707], ["Cu", "4i", 0.4533, 0, 0.1804]], "relaxed_in": "r²SCAN", "starting_structure": "a calculated one from the Alexandria database"}, "ground_state": {"method": "r²SCAN", "program": "dft", "energy_above_hull_meV_per_atom": 30, "magnetic_order": "none"}, "notes_on_the_results": {"notes": ["The free electrons' plasma energy is 3.60 eV (4.0 at 6° from c, 3.7 along b and 3.0 nearly perpendicular to the bc plane). The plasmon is given for light polarised in the direction in which the crystal conducts best. That polarisation's ε₁ first rises through zero at 7.59 eV, but with an ε₂ of 2.6 that is too damped to count as a plasmon. With such a loss a zero counts only if its width is under a fifth of its energy, and this one's width is 5.28 eV. The lowest zero that is sharp, or has little loss, is the plasmon at 23.53 eV.", "For light polarised in the direction in which the crystal conducts best, the ε₂ of the transitions between bands is already over 1 at 0.3 eV, the lowest energy that is looked at, so no onset is given. A clear window, in which it stays under 1 just above the plasmon, is looked for only where the plasmon lies under 5 eV.", "At 633 nm, depending on the polarisation, the reflectance runs from 65 to 70%, a contrast of 5 points.", "The absorption of a small sphere of it in water has no strong, clear peak between 0.5 and 5 eV, but rises to 90 μm² per μm³ by 5 eV. The sphere's plasmon needs ε₁ near −3.5 and a small ε₂.", "From 7.54 eV to 7.63 eV, ε₁ is negative for one polarisation and positive for another. But to count as hyperbolic it has to be larger in size than ε₂ in both, and no such range is 0.05 eV wide. Within that stretch it comes nearest at 7.59 eV, where ε is −0.06 + 2.6i at 42° from c and 0.05 + 2.6i at 28° from a."]}, "run_times": {"this_property": ["r²SCAN single point with independent-particle optics (11 atoms, 450 k-points, 225-point k-mesh for the optics, 185 bands, k·p interpolation between the k-points): 57 s on 16 vCPUs (AMD EPYC)."]}}